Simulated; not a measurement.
{"formula": "Y3Pd2Cu4", "space_group": "C2/m", "property": "orbital make-up of the electronic states", "method": {"name": "r²SCAN, with Löwdin's projections of the states", "program": "our DFT code", "known_error": "In our tests on 61 crystals, our DFT code and VASP agreed within 0.05 eV on a centre and 1 point on a share nine times in ten, but another choice of orbitals often changes a share by 10 to 60% of itself, and typically moves a centre by 0.1 eV, or by 0.3 for an early metal's d and 0.7 for a metal's p."}, "notes": ["Our DFT code projects the states on free atoms' orbitals, made orthogonal by Löwdin's method, and our own script averages over energy, so counts and shares are approximate.", "A shell's centre is the mean energy of the middle 80% of its filled states, over all its element's atoms, and its marks are the means around their 10% and 90% points. Its count includes its share of the bonds, so a formally empty shell has one too.", "Energies are from the Fermi level, and states are counted down to −12 eV, or −17 for Y 4d. A shell may have gaps between its marks, so its centre is a mean and needn't be a level. Weight in a distant band can pull a mark far out, and the centre too.", "Densities of states are of both spins, and are converged to about 5%, except beside narrow peaks and in dips. Those at the Fermi level are averaged over about 0.1 eV, so beside a steep edge they take in its tail.", "The rest of the states lies in shells that aren't named, such as most elements' outer s, or in no orbital, as between the atoms. Most metals' empty p shells aren't projected on, so their neighbours' counts and shares take in part of that weight.", "The d shell of Y is wide enough to take in part of the neighbours' states, so its weight in the filled states and at the Fermi level can be too high."], "structure": {"cell": {"a": 10.382, "b": 4.215, "c": 8.294, "beta": 110.84}, "sites": [["Y", "2a", 0, 0, 0], ["Y", "4i", 0.3312, 0, 0.3365], ["Pd", "4i", 0.3895, 0, 0.7286], ["Cu", "4i", 0.05, 0, 0.392], ["Cu", "4i", 0.2755, 0, 0.9517]], "relaxed_in": "r²SCAN", "starting_structure": "a calculated one from the Alexandria database"}, "values": {"filled_shells": {"Y 4d": {"electrons_per_atom": 2.0, "centre_eV": -2.52, "lower_mark_eV": -4.7, "upper_mark_eV": -0.3}, "Pd 4d": {"electrons_per_atom": 9.4, "centre_eV": -3.39, "lower_mark_eV": -4.5, "upper_mark_eV": -2.0}, "Cu 3d": {"electrons_per_atom": 9.7, "centre_eV": -3.11, "lower_mark_eV": -4.1, "upper_mark_eV": -2.1}}, "states_at_the_fermi_level_per_eV_per_atom": 0.62, "mean_states_per_eV_per_atom_in_ranges_from_the_fermi_level": {"−1.5 to 0 eV": 0.45, "−0.3 to 0 eV": 0.54, "0 to 0.3 eV": 0.59, "0 to 1.5 eV": 0.73}, "shares_at_the_fermi_level_percent": {"Y 4d": 53, "Cu 3d": 6, "Pd 4d": 5, "the rest": 35}, "states_at_the_fermi_level_per_eV_per_atom_of_its_element": {"Y 4d": 0.99, "Pd 4d": 0.14, "Cu 3d": 0.087}}, "ground_state": {"method": "r²SCAN", "program": "our DFT code", "energy_above_hull_meV_per_atom": 59, "magnetic_order": "none"}, "notes_on_the_results": {"notes": ["Within 1.5 eV of the Fermi level the density of states, per eV and atom and averaged over about 0.1 eV, is highest (0.90) at +1.30 eV. Within 1.5 eV of the Fermi level it is lowest (0.34) at −0.40 eV."]}, "run_times": {"this_property": ["Our DFT code, r²SCAN single point with density of states (9 atoms, 405 k-points, 2,601-point k-mesh for the density of states): 49 s on 16 vCPUs (AMD EPYC)."]}}